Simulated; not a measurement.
{"formula": "Tm2O2S", "space_group": "P-3m1", "property": "Bader charges", "method": {"name": "r²SCAN, with Bader's analysis of the density", "program": "our DFT code", "known_error": "In our tests on ten compounds of lanthanides with 4f in the core, our DFT code's charge on the lanthanide was 0.03 to 0.08 e higher than VASP's, and no other element's differed by more."}, "notes": ["A Bader charge is not an oxidation state: in a salt it's usually smaller, and in an alloy it also counts how the atoms share the space.", "Our own script averages the atoms' charges, and gives any maximum of the density on a bond between two like atoms of a non-metal or metalloid to those atoms.", "The remaining notes are on the crystal's structure and ground state.", "Tm is calculated as trivalent, with its 4f electrons held in the core, so their moment and levels are left out. Its PAW file is pslibrary's, regenerated with an added f projector that was set by agreement with VASP.", "Tm's empty 4f level may really lie below the conduction band, and narrow the gap.", "The gap in r²SCAN is usually too narrow, unless a real 4f level lies inside it."], "caution": "The crystal's structure or ground state is in some doubt; see the notes after the results.", "structure": {"cell": {"a": 3.714, "c": 6.49}, "sites": [["Tm", "2d", "1/3", "2/3", 0.284], ["O", "2d", "1/3", "2/3", 0.6289], ["S", "1a", 0, 0, 0]], "relaxed_in": "r²SCAN", "starting_structure": "a measured one from the Crystallography Open Database"}, "values": {"mean_charges_e": {"Tm": 2.12, "O": -1.42, "S": -1.4}, "mean_basin_volumes_Å3": {"Tm": 12.8, "O": 13.4, "S": 25.2}}, "ground_state": {"method": "r²SCAN", "program": "our DFT code", "energy_above_hull_meV_per_atom": 0, "magnetic_order_without_4f_moments": "none"}, "notes_on_the_results": {"notes": ["The remaining notes are on the crystal's structure and ground state.", "Learned potentials relaxed some other structures of this formula and put them higher, and DFT didn't calculate them, so one may still be lower."]}, "run_times": {"this_property": ["Our DFT code, r²SCAN single point with Bader charges (5 atoms, 576 k-points): 8 s on 4 vCPUs (AMD EPYC)."]}}